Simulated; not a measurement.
{"series": "Cu(iPr-amd)* (iPr-amd is N,N'-diisopropylacetamidinate, C8H17N2), on the clean faces of conductors", "what_changes": "the face", "about": "These values are gathered from the members' own records, and the series may have further members that aren't given here. A pair of members is compared in the methods that have both. The methods disagree on it if two put it in opposite orders, each by more than any stated margin, and it's otherwise too close to tell if one is within that margin. Signs are counted likewise. A percentage is null where the mean size is within the margin. Agreement between methods doesn't show that they're right.", "quantities": [{"quantity": "the energy of Cu(iPr-amd)(g) → Cu(iPr-amd)*, in eV", "methods_and_checks": ["Plane-wave PAW DFT. rev-vdW-DF2 made the structures and vibrations, from starts that learned potentials proposed, and r²SCAN+rVV10, optB88-vdW and RPBE are single points on those structures. optB88-vdW is close kin to rev-vdW-DF2, so their agreement shows little, and RPBE has no dispersion, so it binds large fragments too weakly. A star marks what is adsorbed. Each fragment is alone in its cell on a clean face, where a film that grows is crowded and rough. Energies are electronic, with no zero-point energy unless they say so. Against 9 binding energies of H, O and small molecules on Ru, Rh and Ir, derived from measurements, the mean absolute error was 0.33 eV (29% of the mean size) in rev-vdW-DF2, 0.49 (43%) in r²SCAN+rVV10, 0.33 (29%) in optB88-vdW and 0.29 (25%) in RPBE. In rev-vdW-DF2, all of them were too strong. RPBE's error is mostly that of NH₃ and two alkanes, which it binds too weakly or not at all. In rev-vdW-DF2, 7 differences between them of over 0.2 eV (0.61 on average) were 25% off, and 100% had the right sign. So rev-vdW-DF2 missed our pass mark (0.2 eV and 25%, with differences under 50% off and 85% right in sign). Trends between faces are barely tested. No measured case had a halogen, a precursor or a large ligand, or was on Mo or a compound. In all 26 whole reactions that were checked against tabulated enthalpies (of metal halides, carbonyls and RuO₄), all four methods put the way from the gaseous precursor to the film too far uphill, by a mean 1.6 to 1.9 eV a molecule (47% to 57% of the mean size). Their spread doesn't show this error, and how it's shared among the steps is unknown."], "members": [{"member": "Cu(111)", "rev-vdW-DF2": -2.94, "r²SCAN+rVV10": -3.56, "optB88-vdW": -3.12, "RPBE": -1.17}, {"member": "η₂-CuAl(001)", "rev-vdW-DF2": -4.29, "r²SCAN+rVV10": -4.74, "optB88-vdW": -4.44, "RPBE": -2.65}, {"member": "θ-CuAl₂(001)", "rev-vdW-DF2": -4.31, "r²SCAN+rVV10": -4.68, "optB88-vdW": -4.43, "RPBE": -2.87}, {"member": "θ-CuAl₂(101)", "rev-vdW-DF2": -4.47, "r²SCAN+rVV10": -5.14, "optB88-vdW": -4.53, "RPBE": -2.66}], "agreement": {"margin": 0.05, "all methods but RPBE": {"on_each_member's_sign": {"agree": 4, "disagree": 0}, "on_each_pair's_order": {"agree": 5, "disagree": 0, "too_close_to_tell": 1}}, "all methods": {"on_each_member's_sign": {"agree": 4, "disagree": 0}, "on_each_pair's_order": {"agree": 3, "disagree": 2, "too_close_to_tell": 1}}, "r²SCAN+rVV10 against rev-vdW-DF2": {"on_each_member's_sign": {"agree": 4, "disagree": 0}, "on_each_pair's_order": {"agree": 5, "disagree": 0, "too_close_to_tell": 1}, "mean_difference": -0.528, "mean_absolute_difference_as_percent_of_the_mean_size": 13.2, "mean_absolute_difference_in_changes_between_members_as_percent_of_their_mean_size": 23.2}, "optB88-vdW against rev-vdW-DF2": {"on_each_member's_sign": {"agree": 4, "disagree": 0}, "on_each_pair's_order": {"agree": 5, "disagree": 0, "too_close_to_tell": 1}, "mean_difference": -0.128, "mean_absolute_difference_as_percent_of_the_mean_size": 3.2, "mean_absolute_difference_in_changes_between_members_as_percent_of_their_mean_size": 8.5}, "RPBE against rev-vdW-DF2": {"on_each_member's_sign": {"agree": 4, "disagree": 0}, "on_each_pair's_order": {"agree": 3, "disagree": 1, "too_close_to_tell": 2}, "mean_difference": 1.66, "mean_absolute_difference_as_percent_of_the_mean_size": 41.6, "mean_absolute_difference_in_changes_between_members_as_percent_of_their_mean_size": 26.9}}}]}